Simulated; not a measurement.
{"formula": "TiFePtGa", "space_group": "F-43m", "property": "relaxed structure and formation energy", "method": {"name": "r²SCAN", "program": "dft", "known_error": "On magnetic metals in our tests, it missed measured formation enthalpies by 0.08 eV per atom and volumes by 2% on average. Its competing phases and elements may have used any of our builds. Put on one zero, their energies agreed within 0.13 meV per atom in nine of ten, but about one magnetic run in fifty ended in another state."}, "notes": ["A learned potential took the relaxation's first steps, and DFT finished it. No distortion of lower symmetry was looked for, except any that an order of spins or orbitals brings, so the crystal may be unstable against one.", "The values with spin–orbit coupling rest on a further run, with no atom moved and the spins started along c. All the others leave it out.", "The hull is built from a list of measured and predicted phases of these elements, in the same method. Most of those were relaxed by a learned potential and then loosely by DFT, which in a few left the potential's cell as it was.", "In our tests the cohesive energies of 22 transition metals missed by 0.4 eV per atom on average, and a compound carries its elements' errors in proportion.", "The states at the Fermi level are averaged over about 0.1 eV.", "Our list of phases has no other structure of this formula, so none was compared.", "r²SCAN puts the magnetic metals Cr, Fe and Co too low in energy beside many of their compounds, so one that has been made can seem unstable, most of all where that element is among its competing phases. In our tests, the formation energies of CoSb, Co₂P, Zr₂Co, HfCo₂, FeGe, FeSi and Cr₃Si lay about 0.1 to 0.2 eV per atom above measured ones, but those of Pt's alloys with Cr or Fe (CrPt₃, FePt, FePt₃ and Fe₃Pt) lay about as far below.", "r²SCAN can give a metal moments that are too large, or that the real one lacks, and can choose the wrong order."], "caution": "Some of these results are doubtful; see the notes after them.", "values": {"formation_energy_eV_per_atom": -0.621, "energy_above_hull_meV_per_atom": 61, "cohesive_energy_eV_per_atom": 5.09, "band_gap_eV": 0.0, "states_at_fermi_level_per_eV_per_atom": 0.33, "unenhanced_sommerfeld_coefficient_mJ_per_K2_per_mol_of_atoms": 0.78, "density_g_per_cm3": 10.93, "volume_Å3_per_atom": 14.0, "magnetic_order": "antiferromagnetic", "kind_of_order_is_decided_in_this_method": true, "net_moment_μB_per_formula_unit": 0.0, "formation_energy_with_spin_orbit_eV_per_atom": -0.616, "band_gap_with_spin_orbit_eV": 0.0, "states_at_fermi_level_with_spin_orbit_per_eV_per_atom": 0.34, "dimensions_of_bonding": 3, "is_polar": false, "nearest_neighbours_Å": {"Fe–Ga": 2.63, "Ti–Fe": 2.63, "Ti–Pt": 2.63}, "neighbours": {"Ti": "4 Pt at 2.63 Å, 4 Fe at 2.63 Å and 6 Ga at 3.04 Å", "Fe": "4 Ti at 2.63 Å, 4 Ga at 2.63 Å and 6 Pt at 3.04 Å", "Pt": "4 Ti at 2.63 Å, 4 Ga at 2.63 Å and 6 Fe at 3.04 Å", "Ga": "4 Fe at 2.63 Å, 4 Pt at 2.63 Å and 6 Ti at 3.04 Å"}, "lowest_mixture_of_other_formulas": [{"formula": "TiPtGa", "space_group": "P-62c", "share_of_atoms": 0.75, "formation_energy_eV_per_atom": -0.909, "structure_is_by_analogy": true}, {"formula": "Fe", "share_of_atoms": 0.25}], "energy_above_that_mixture_meV_per_atom": 61}, "structure": {"cell": {"a": 6.073}, "sites": [["Ti", "4a", 0, 0, 0], ["Fe", "4c", 0.25, 0.25, 0.25], ["Pt", "4d", 0.75, 0.75, 0.75], ["Ga", "4b", 0.5, 0.5, 0.5]], "relaxed_in": "r²SCAN", "before_relaxation": {"source": "a calculated one from the Open Quantum Materials Database", "space_group": "F-43m", "cell": {"a": 6.078}, "sites": [["Ti", "4a", 0, 0, 0], ["Fe", "4c", 0.25, 0.25, 0.25], ["Pt", "4d", 0.75, 0.75, 0.75], ["Ga", "4b", 0.5, 0.5, 0.5]]}}, "notes_on_the_results": {"notes": ["The formation energy is relative to ω-Ti (lower in r²SCAN than its usual form), ferromagnetic bcc Fe, fcc Pt and α-Ga.", "In its magnetic order, a distortion strains the crystal by up to 0.5%, which is averaged out in the structure that is given."]}, "run_times": {"relaxation_and_ground_state": ["The learned potential PET-OMat, first guess at the structure, which DFT may not use (4 atoms): 9 s on 4 vCPUs (AMD EPYC).", "r²SCAN single point, 4 runs (4 atoms, spin-polarised): from 10 s (6×6×6 k-mesh) to 17 s (864 k-points, light settings) on 4 vCPUs (AMD EPYC), summing to 57 s.", "r²SCAN relaxation (4 atoms, 9×9×9 k-mesh, spin-polarised, 4 steps): 13 s on 4 vCPUs (AMD EPYC).", "r²SCAN relaxation, 2 runs (spin-polarised, 4 steps): 15 s (4 atoms, 16×16×16 k-mesh) and 21 s (8 atoms, 768 k-points) on 16 vCPUs (AMD EPYC).", "r²SCAN single point, 9 runs: from 6 s (4 atoms, 9×9×9 k-mesh, light settings) to 57 s (8 atoms, 768 k-points, spin-polarised) on 4 vCPUs (AMD EPYC), summing to 3.2 min.", "r²SCAN single point (16 atoms, 256 k-points, spin-polarised, light settings): 16 s on 16 vCPUs (AMD EPYC).", "r²SCAN single point with band energies (8 atoms, 768 k-points, bands at 193 k-points, spin-polarised): 24 s on 16 vCPUs (AMD EPYC).", "r²SCAN single point with density of states (8 atoms, 245 k-points, 1,960-point k-mesh for the density of states, spin-polarised): 18 s on 16 vCPUs (AMD EPYC).", "r²SCAN+SOC single point with density of states (8 atoms, 245 k-points, 1,960-point k-mesh for the density of states): 35 s on 16 vCPUs (AMD EPYC).", "Together these used 53 vCPU-minutes."]}}